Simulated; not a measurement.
{"formula": "LuPd", "space_group": "Pm-3m", "property": "relaxed structure and ground state", "method": {"name": "r²SCAN", "program": "dft", "in_general": "The crystal is relaxed with density functional theory in a plane-wave PAW code, using r²SCAN, a meta-GGA functional, with spin. DFT starts from a learned potential's guess (PET-MAD or PET-OMat) where that lies near the starting structure, and from the starting structure too where the guess goes far. A few collinear magnetic orders are tried wherever a moment survives, and the relaxation keeps the starting symmetry unless such an order lowers it. All this is at 0 K, for perfectly ordered crystals, without zero-point energy, spin–orbit coupling, a Hubbard U or long-range dispersion forces."}, "values": {"volume_Å3_per_atom": 19.93, "density_g_per_cm3": 11.72, "formation_energy_eV_per_atom": -0.941, "cohesive_energy_eV_per_atom": 5.16, "band_gap_eV": 0.0, "magnetic_order": "none"}, "structure": {"cell": {"a": 3.416}, "sites": [["Lu", "1a", 0, 0, 0], ["Pd", "1b", 0.5, 0.5, 0.5]], "relaxed_in": "r²SCAN", "starting_structure": "a measured one from the Crystallography Open Database", "before_relaxation": {"space_group": "Pm-3m", "cell": {"a": 3.422}, "sites": [["Lu", "1a", 0, 0, 0], ["Pd", "1b", 0.5, 0.5, 0.5]]}}, "measured": ["Measured at an unlisted temperature: a = 3.422 Å (Walter and Wohlleben, Physical Review B 35, 3576, 1987; COD 1523057). The relaxed volume is 0.5% smaller."], "notes_on_the_results": {"notes": ["Relaxed LuPd: space group Pm-3m, 2 atoms in the primitive cell, 19.93 Å³ per atom, 11.72 g/cm³", "Neighbours: Lu has 8 Pd at 2.96 Å and 6 Lu at 3.42 Å. Pd has 8 Lu at 2.96 Å and 6 Pd at 3.42 Å.", "Formation energy: −0.941 eV per atom, from hcp Lu (space group P6_3/mmc, ferromagnetic in r²SCAN, unlike the real metal; the moments lower it by about 25 meV per atom) and fcc Pd (space group Fm-3m, ferromagnetic in r²SCAN, unlike the real metal; the moments lower it by about 10 meV per atom).", "Magnetism: no moments. No lower state came from starting with parallel spins.", "Band gap (r²SCAN): none, so it is a metal. The density of states at the Fermi level, averaged over about 0.1 eV, is 0.52 per eV per atom."]}, "run_times": {"this_calculation": ["r²SCAN single point, 4 runs (2 atoms): from 2 s (256 k-points, spin-polarised) to 3 s (1,372 k-points, spin-polarised, light settings) on 4 vCPUs (AMD EPYC), summing to 11 s.", "r²SCAN relaxation, 2 runs (2 atoms, 5 steps): 4 s (2,916 k-points) and 7 s (5,324 k-points) on 4 vCPUs (AMD EPYC).", "r²SCAN single point with band energies (2 atoms, 1,024 k-points, bands at 190 k-points): 3 s on 4 vCPUs (AMD EPYC).", "Together these used 1.7 vCPU-minutes."]}}